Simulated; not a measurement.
{"material": "amorphous Ti₆₇Nb₁₇Ga₉Zr₇ oxide", "nominal_atomic_percent": {"Ga": 2.96, "Nb": 5.59, "O": 67.11, "Ti": 22.04, "Zr": 2.3}, "how_its_cells_were_made": "The learned potential PET-MAD-S 1.6 cooled 6 melts of about 99 atoms (starting temperature 3000 to 3200 K) at 66 to 71 K/ps, with its pressure corrected to DFT's, to 45% of their starting temperature, and then to 300 K in a few ps. VASP, in r²SCAN+rVV10 without spin, then relaxed each glass's atoms and volume at 0 K. Springs kept the hot anions from pairing. So fast a quench leaves more disorder than a real glass has, and the composition may really crystallise or unmix.", "cell": "Number 4 of 6. One cell's values scatter about the glass's.", "atoms_in_the_cell": {"Ga": 3, "Nb": 5, "O": 65, "Ti": 22, "Zr": 2}, "structure": {"method": "A learned potential's quench, last relaxed in r²SCAN+rVV10 by our DFT code.", "cubic_cell_side_angstrom": 10.279, "positions_angstrom": {"Ga": [[3.63, 7.75, 3.25], [6.92, 0.61, 6.49], [7.33, 6.59, 9.39]], "Nb": [[0.84, 6.48, 3.73], [3.06, 4.43, 1.84], [1.99, 2.48, 9.3], [2.46, 3.13, 4.95], [4.22, 5.73, 8.88]], "O": [[0.54, 2.83, 5.45], [5.64, 9.75, 7.26], [9.9, 5.2, 3.1], [1.69, 3.44, 2.95], [2.18, 6.29, 8.75], [4.11, 1.89, 5.64], [5.46, 7.47, 5.68], [7.11, 4.97, 2.5], [3.72, 6.39, 6.97], [8.85, 9.76, 4.62], [3.9, 5.51, 0.35], [1.13, 5.2, 5.53], [4.2, 10.14, 0.27], [8.62, 7.89, 9.45], [1.13, 8.09, 0.06], [6.25, 2.42, 0.23], [6.48, 2.91, 4.32], [2.26, 6.1, 2.44], [7.74, 4.83, 9.88], [10.24, 5.86, 7.63], [2.99, 8.92, 6.95], [8.32, 3.65, 7.57], [0.23, 7.84, 2.65], [2.57, 1.44, 3.9], [0.53, 3.52, 8.42], [4.98, 6.46, 3.4], [3.63, 8.12, 1.45], [3.5, 4.1, 6.27], [5.99, 5.02, 5.73], [3.16, 3.91, 8.64], [8.56, 3.17, 1.55], [6.26, 0.16, 4.74], [2.7, 7.0, 4.74], [8.33, 1.85, 5.64], [8.39, 1.47, 9.63], [8.52, 4.91, 5.51], [7.67, 0.89, 2.42], [4.08, 1.75, 8.97], [2.24, 1.83, 7.34], [4.78, 3.78, 1.91], [6.11, 6.88, 0.55], [1.68, 4.19, 0.3], [0.55, 8.65, 7.62], [2.96, 2.31, 0.92], [9.26, 9.76, 0.72], [6.03, 6.64, 8.11], [1.83, 0.31, 9.27], [8.35, 10.06, 7.42], [4.25, 7.87, 9.18], [3.85, 9.39, 4.01], [6.57, 9.58, 9.84], [5.04, 1.3, 2.45], [0.27, 7.62, 5.29], [6.2, 8.77, 2.23], [0.55, 0.2, 6.0], [10.15, 1.38, 3.02], [10.03, 5.9, 0.36], [1.87, 10.13, 1.86], [6.25, 2.26, 7.18], [8.21, 7.59, 6.64], [8.34, 6.93, 1.65], [3.55, 4.44, 3.97], [5.51, 4.16, 8.46], [7.51, 7.5, 4.01], [0.55, 1.91, 0.56]], "Ti": [[9.79, 7.92, 0.83], [5.26, 8.56, 0.5], [4.64, 1.58, 0.53], [4.41, 0.73, 4.11], [8.2, 9.79, 9.3], [0.8, 5.24, 9.31], [9.99, 4.34, 6.63], [7.14, 3.34, 8.99], [2.43, 9.27, 0.45], [8.84, 5.05, 1.62], [7.22, 3.55, 5.84], [4.82, 8.24, 7.33], [1.8, 10.21, 7.43], [4.31, 5.71, 5.24], [1.51, 1.63, 2.25], [6.6, 6.79, 2.45], [9.11, 1.41, 1.04], [4.31, 2.72, 7.43], [9.83, 1.26, 4.87], [7.34, 9.71, 3.47], [9.51, 8.86, 6.26], [7.16, 6.65, 5.59]], "Zr": [[1.68, 7.01, 6.78], [6.6, 2.91, 2.38]]}}, "density": {"method": "The volume that VASP's r²SCAN+rVV10 gave after the learned potential's quench.", "known_error": "It was 4% from the measured density (root mean square) in 45 oxide glasses and dense films.", "g_per_cm3": 4.51}, "thermal_conductivity": {"method": "Calculated by the harmonic theory of Allen and Feldman, in r²SCAN+rVV10 without spin, by our plane-wave PAW DFT code. That relaxed the cell's atoms again at its volume, to 0.003 eV/Å, and found its force constants by perturbation theory, at 500 eV and Γ. They were interpolated to 4×4×4 wavevectors, with the long-ranged forces of the Born charges. A mode's diffusivity sums its couplings to the others by the heat flux, and we gave that sum's delta function a Gaussian's standard deviation of 1.3 meV, which is four spacings of the lower half of the modes. The modes have Bose–Einstein statistics, and the structure is frozen at every temperature. Anharmonicity, the long free paths of sound waves, any electrons' heat and a film's interfaces are left out.", "known_error": "It usually reads low, and it failed its check on films. For about 55 bulk oxide glasses at room temperature, it gave a median 0.8 of the measured value, and 0.65 to 1.1 for eight in ten. About a quarter of those were measured as diffusivities, which we multiplied by our own heat capacities. For 19 oxide and nitride films the median was 0.8 too, but that range was 0.5 to 1.6, and it predicted the changes between one laboratory's films no better than assuming none. In–Zn and In–Ga–Zn oxides read 0.45 to 0.75, and no oxide of Hf or Zr could be checked. Other temperatures are nearly unchecked, and the cold values can be much lower still, as Si₃N₄'s was at 100 K.", "at_300_k_w_per_m_k": 1.18, "along_x_y_and_z_at_300_k_w_per_m_k": [1.26, 1.13, 1.14], "by_temperature_w_per_m_k": {"100 K": 0.512, "150 K": 0.767, "200 K": 0.952, "250 K": 1.08, "300 K": 1.18, "400 K": 1.3, "500 K": 1.36, "600 K": 1.41}}, "dielectric_response": {"method": "Perturbation theory in r²SCAN+rVV10 by our DFT code, on a shifted 2×2×2 mesh, with the ions' part from the harmonic modes at Γ. One soft mode can dominate that part in a cell.", "known_error": "These weren't themselves checked against measurements. In 356 oxide cells both constants were a median 2% above those of a method in VASP, whose static constant erred by about 25% against measured oxides. That one was 1.6 to 1.8 times too high for five of nine films with much La or Zr, and only 0.4 to 0.6 of the four highest measured constants, those of Nb₂O₅, SrTa₂O₆, LaLuO₃ and a bismuth borate.", "electronic_dielectric_constant": 5.63, "static_dielectric_constant": 30.2, "mean_born_charges_e": {"Ga": 3.51, "Nb": 6.37, "O": -2.65, "Ti": 5.39, "Zr": 5.45}}, "run_times": ["r²SCAN+rVV10 relaxation, perturbation theory with a field and Allen–Feldman sums in our DFT code (97 atoms): 449 s on 16 vCPUs (AMD EPYC)."]}